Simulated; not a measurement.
{"formula": "Mg2SnGeP4", "space_group": "I-4", "property": "Raman spectrum", "method": {"name": "harmonic modes at Γ, from force constants, Born charges and Raman tensors by perturbation theory in r²SCAN, with Placzek's formula for a powder's areas at 532 nm and 300 K, off resonance", "program": "The DFT code, with our own scripts for the modes, their symmetries and their areas", "known_error": "In our tests on 40 insulators, half of 110 measured Raman lines were met within 1.4%, and nine in ten within 7%; the line of largest area was the one that is measured strongest in 8 of 10 crystals (whose spectra we took from memory), and no efficiency was set against a measured one."}, "notes": ["Strongest means of largest area. Widths aren't calculated, and a narrow line may stand taller.", "Only a few kinds of bond are examined in naming a mode's motion, so it may also stretch others.", "The values leave out spin–orbit coupling.", "The remaining notes are on the crystal's structure and ground state.", "The gap in r²SCAN is typically 20 to 30% too narrow, by our tests."], "caution": "Some of these results are doubtful; see the notes after them.", "values": {"lines_allowed_by_symmetry": 15, "strongest_line_cm-1": 303, "strongest_line_percent_of_area": 34, "strongest_line_efficiency_1e-9_per_cm_per_sr": 1500, "total_efficiency_1e-9_per_cm_per_sr": 4300, "lines": [{"frequency_cm-1": 101, "symmetry": "E", "area_percent_of_strongest": 25, "kinetic_energy_and_motion": "Sn 32%, P 30%, Ge 20%"}, {"frequency_cm-1": 123, "symmetry": "B", "area_percent_of_strongest": 7, "kinetic_energy_and_motion": "Sn 43%, Mg 31%, P 25%"}, {"frequency_cm-1": 144, "symmetry": "B", "area_percent_of_strongest": 8, "kinetic_energy_and_motion": "Ge 40%, Mg 37%, P 22%"}, {"frequency_cm-1": 144, "symmetry": "E", "area_percent_of_strongest": 55, "kinetic_energy_and_motion": "P 40%, Mg 30%, Ge 18%"}, {"frequency_cm-1": 251, "symmetry": "E", "area_percent_of_strongest": 8, "kinetic_energy_and_motion": "Mg 56%, Ge 22%"}, {"frequency_cm-1": 266, "symmetry": "B", "area_percent_of_strongest": 3, "kinetic_energy_and_motion": "Mg 48%, Ge 23%, Sn 17%"}, {"frequency_cm-1": 275, "symmetry": "A", "area_percent_of_strongest": "<1", "kinetic_energy_and_motion": "P 100%"}, {"frequency_cm-1": 303, "symmetry": "A", "area_percent_of_strongest": 100, "kinetic_energy_and_motion": "P 100%"}, {"frequency_cm-1": 329, "symmetry": "E", "area_percent_of_strongest": 19, "kinetic_energy_and_motion": "P 59%, Mg 34%"}, {"frequency_cm-1": 336, "symmetry": "B", "area_percent_of_strongest": 13, "kinetic_energy_and_motion": "P 56%, Mg 36%"}, {"frequency_cm-1": 337, "symmetry": "A", "area_percent_of_strongest": "<1", "kinetic_energy_and_motion": "P 100%; stretches Ge–P"}, {"frequency_cm-1": 349, "symmetry": "E", "area_percent_of_strongest": 21, "kinetic_energy_and_motion": "P 62%, Mg 31%"}, {"frequency_cm-1": 363, "symmetry": "B", "area_percent_of_strongest": 16, "kinetic_energy_and_motion": "P 81%; stretches Ge–P"}, {"frequency_cm-1": 365, "symmetry": "E", "area_percent_of_strongest": 10, "kinetic_energy_and_motion": "P 66%, Mg 17%, Ge 16%; stretches Ge–P"}, {"frequency_cm-1": 381, "symmetry": "B", "area_percent_of_strongest": 9, "kinetic_energy_and_motion": "P 70%, Mg 28%"}], "optical_modes_by_where_symmetry_allows_them": {"Raman": "3A", "Raman and infrared": "6B + 6E"}, "mean_electronic_permittivity": 8.27}, "structure": {"cell": {"a": 5.827, "c": 11.085}, "sites": [["Mg", "2a", 0, 0, 0], ["Mg", "2c", 0, 0.5, 0.25], ["Sn", "2b", 0, 0, 0.5], ["Ge", "2d", 0, 0.5, 0.75], ["P", "8g", 0.2329, 0.2652, 0.6309]], "relaxed_in": "r²SCAN", "starting_structure": "a calculated one from the Open Quantum Materials Database"}, "ground_state": {"method": "r²SCAN", "program": "dft", "energy_above_hull_meV_per_atom": 7, "magnetic_order": "none"}, "notes_on_the_results": {"notes": ["In the vibration at 303 cm⁻¹, with the largest move of an atom taken as 0.1 Å, the first-order changes of length include +0.03 Å for Ge–P (2.34 Å long), +0.08 Å for Sn–P (2.52 Å long) and −0.06 to −0.05 Å for Mg–P (2.53 to 2.56 Å long).", "For the three strongest lines, the sites with at least 15% of the kinetic energy are: P (100%) in the A line at 303 cm⁻¹; P (40%), Mg1 (22%) and Ge (18%) in the E line at 144 cm⁻¹; Sn (32%), P (30%) and Ge (20%) in the E line at 101 cm⁻¹. An element's sites are numbered in the structure's order.", "With a least direct gap of only 1.90 eV in r²SCAN, the Raman strengths are rough, and in our test a gap of 1.2 eV gave ZnO the wrong strongest line. They grow fast as a gap narrows, so any error in the gap shows in them, and a laser of 2.33 eV that is near the real gap, or above it, gives other strengths, by resonance.", "Polar modes are given at their transverse frequencies, with only the Raman area that is scattered within about 15 cm⁻¹ of those. Their longitudinal and oblique waves scatter at other frequencies, up to 404 cm⁻¹, and are left out of the lines, the total and the shares.", "A separate calculation of its harmonic spectrum, by frozen waves, found no imaginary mode at its own wavevectors."]}, "run_times": {"this_property": ["r²SCAN DFPT Γ-point phonons, permittivity and Born charges with their ground state (8 atoms, 75 k-points, 7×7×7 k-mesh for the density and further k-points of its own for the field's response): 69 s on 4 vCPUs (AMD EPYC 9R45).", "r²SCAN DFPT Raman tensors and χ⁽²⁾ with their ground state (8 atoms, 4×4×4 k-mesh, 6×6×6 k-mesh for the density and further k-points of its own for the field's response): 1.9 min on 16 vCPUs (AMD EPYC).", "Together these used 34 vCPU-minutes."]}}